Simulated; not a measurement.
{"formula": "Co5Ge", "space_group": "Cmmm", "property": "relaxed structure and formation energy", "method": {"name": "r²SCAN", "program": "dft", "known_error": "On magnetic metals in our tests, it missed measured formation enthalpies by 0.08 eV per atom and volumes by 2% on average. Its competing phases and elements may have used one too. Put on one zero, their energies agreed within 0.13 meV per atom in nine of ten, but about one magnetic run in fifty ended in another state."}, "notes": ["A learned potential took the relaxation's first steps, and DFT finished it. No distortion of lower symmetry was looked for, except any that an order of spins or orbitals brings, so the crystal may be unstable against one.", "The hull is built from a list of measured and predicted phases of these elements, in the same method. Most of those were relaxed by a learned potential and then loosely by DFT, which in a few left the potential's cell as it was.", "In our tests the cohesive energies of 22 transition metals missed by 0.4 eV per atom on average, and a compound carries its elements' errors in proportion.", "The states at the Fermi level are averaged over about 0.1 eV.", "A label such as Co1 counts that element's sites, in the structure's order.", "The formation energy is relative to ferromagnetic fcc Co (lower in r²SCAN than its usual form) and diamond Ge.", "Our list of phases has no other structure of this formula, so none was compared.", "r²SCAN puts the magnetic metals Cr, Fe and Co too low in energy beside many of their compounds, so one that has been made can seem unstable, most of all where that element is among its competing phases. In our tests, the formation energies of CoSb, Co₂P, Zr₂Co, HfCo₂, FeGe, FeSi and Cr₃Si lay about 0.1 to 0.2 eV per atom above measured ones, but those of Pt's alloys with Cr or Fe (CrPt₃, FePt, FePt₃ and Fe₃Pt) lay about as far below.", "r²SCAN can give a metal moments that are too large, or that the real one lacks, and can choose the wrong order."], "structure": {"cell": {"a": 3.592, "b": 10.497, "c": 3.604}, "sites": [["Co", "2a", 0, 0, 0], ["Co", "4i", 0, 0.3288, 0], ["Co", "4j", 0, 0.1718, 0.5], ["Ge", "2c", 0.5, 0, 0.5]], "relaxed_in": "r²SCAN", "before_relaxation": {"source": "a calculated one from the Alexandria database", "space_group": "Cmmm", "cell": {"a": 3.567, "b": 10.69, "c": 3.531}, "sites": [["Co", "2a", 0, 0, 0], ["Co", "4i", 0, 0.3291, 0], ["Co", "4j", 0, 0.1729, 0.5], ["Ge", "2c", 0.5, 0, 0.5]]}}, "values": {"formation_energy_eV_per_atom": 0.034, "energy_above_hull_meV_per_atom": 69, "cohesive_energy_eV_per_atom": 4.55, "band_gap_eV": 0.0, "states_at_fermi_level_per_eV_per_atom": 0.6, "unenhanced_sommerfeld_coefficient_mJ_per_K2_per_mol_of_atoms": 1.41, "density_g_per_cm3": 8.97, "volume_Å3_per_atom": 11.33, "magnetic_order": "ferromagnetic", "kind_of_order_is_decided_in_this_method": true, "net_moment_μB_per_formula_unit": 8.53, "dimensions_of_bonding": 3, "is_polar": false, "nearest_neighbours_Å": {"Co–Co": 2.43, "Co–Ge": 2.54}, "neighbours": {"Co1": "8 Co (4 at 2.54 and 4 at 2.55 Å) and 4 Ge at 2.54 Å [cuboctahedron]", "Co2": "10 Co (4 at 2.44 and 6 at 2.54 Å) and 2 Ge at 2.54 Å [cuboctahedron]", "Co3": "10 Co at 2.43 to 2.55 Å and 2 Ge at 2.55 Å [cuboctahedron]", "Ge": "12 Co (8 at 2.54 and 4 at 2.55 Å) [cuboctahedron]"}, "shortest_distances_of_other_pairs_Å": {"Ge–Ge": 3.59}, "lowest_mixture_of_other_formulas": [{"formula": "Co", "share_of_atoms": 0.667}, {"formula": "CoGe", "space_group": "Pnma", "share_of_atoms": 0.333, "formation_energy_eV_per_atom": -0.104, "structure_is_by_analogy": true}], "energy_above_that_mixture_meV_per_atom": 69}, "notes_on_the_results": {"notes": ["The relaxed crystal is itself among the listed phases, one from Alexandria."]}, "run_times": {"relaxation_and_ground_state": ["The learned potential PET-OMat, first guess at the structure, which DFT may not use (6 atoms): 11 s on 4 vCPUs (AMD EPYC).", "r²SCAN single point, 27 runs: from 9 s (6 atoms, 480 k-points, spin-polarised, light settings) to 2.4 min (12 atoms, 750 k-points, spin-polarised) on 4 vCPUs, summing to 15 min.", "r²SCAN single point (12 atoms, 240 k-points, spin-polarised, light settings): 3 s on one H100 GPU.", "r²SCAN single point, 4 runs (spin-polarised): from 6 s (12 atoms, 240 k-points, light settings) to 24 s (12 atoms, 630 k-points) on 16 vCPUs (AMD EPYC), summing to 54 s.", "r²SCAN relaxation (6 atoms, 576 k-points, spin-polarised, 7 steps): 21 s on 4 vCPUs (AMD EPYC).", "r²SCAN relaxation, 3 runs (12 atoms, spin-polarised): from 5 s (270 k-points, 7 steps) to 5 s (288 k-points, 8 steps) on one H100 GPU, summing to 15 s.", "r²SCAN single point, 2 runs (6 atoms, 480 k-points, spin-polarised, light settings): 2.2 to 6.1 min each on 4 vCPUs (Intel Xeon 6975P-C).", "r²SCAN single point with band energies (6 atoms, 1,344 k-points, bands at 491 k-points, spin-polarised): 25 s on 16 vCPUs (AMD EPYC).", "Together these used 1.9 vCPU-hours and 19 s of an H100."]}}